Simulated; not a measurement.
{"formula": "RbGdHgTe3", "space_group": "Cmcm", "property": "magnetic ground state among collinear orders", "method": {"name": "r²SCAN+rVV10", "program": "dft", "known_error": "On compounds whose moments are Gd's in our tests, it told rightly whether a magnet has a net moment or is an antiferromagnet in 74 of 88, and gave a net moment to 14 of the 68 antiferromagnets. Its competing phases and elements may have used any of our builds. Put on one zero, their energies agreed within 0.13 meV per atom in nine of ten, but about one magnetic run in fifty ended in another state."}, "notes": ["The moments are spins alone, and a site's is that within a sphere whose radius is about 0.4 of its atom's shortest bond.", "The values with spin–orbit coupling rest on a further run, with no atom moved and the spins started along c. All the others leave it out.", "The gap in r²SCAN+rVV10 is typically 20 to 30% too narrow, by our tests.", "With spin–orbit coupling a gap in r²SCAN+rVV10 is usually too narrow, so it needn't be nearer the real one than the gap without."], "caution": "Some of these results are doubtful; see the notes after them.", "values": {"magnetic_order": "antiferromagnetic", "kind_of_order_is_decided_in_this_method": true, "net_moment_μB_per_formula_unit": 0.0, "site_moments_μB": {"Gd": [7.02, -7.02]}, "with_spin_orbit": {"sizes_of_spin_moments_μB": {"Gd": 7.0}}, "without_it_on_the_same_k_points": {"sizes_of_spin_moments_μB": {"Gd": 7.02}}, "list_of_orders": [{"order": "the ground state's order (spins opposed in all of the Gd–Gd pairs at 4.49 Å, all at 5.88 Å and half at 8.29 Å)", "energy_meV_per_magnetic_atom": -1.6}, {"order": "spins opposed in all of the Gd–Gd pairs at 4.49 Å, half at 5.88 Å and half at 8.29 Å", "energy_meV_per_magnetic_atom": -1.1}, {"order": "spins opposed in all of the Gd–Gd pairs at 4.49 Å, none at 5.88 Å and half at 8.29 Å", "energy_meV_per_magnetic_atom": -0.9}, {"order": "spins opposed in none of the Gd–Gd pairs at 4.49 Å, all at 5.88 Å and all at 8.29 Å", "energy_meV_per_magnetic_atom": -0.9}, {"order": "parallel spins", "energy_meV_per_magnetic_atom": 0}]}, "structure": {"cell": {"a": 4.493, "b": 15.967, "c": 11.765}, "sites": [["Rb", "4c", 0, 0.2464, 0.25], ["Gd", "4a", 0, 0, 0], ["Hg", "4c", 0, 0.5422, 0.25], ["Te", "4c", 0, 0.928, 0.25], ["Te", "8f", 0, 0.3676, 0.547]], "relaxed_in": "r²SCAN+rVV10", "starting_structure": "a calculated one from the Open Quantum Materials Database"}, "ground_state": {"method": "r²SCAN+rVV10", "program": "dft", "energy_above_hull_meV_per_atom": 0}, "notes_on_the_results": {"notes": ["By their coarse meshes of k-points, the list's energies can be several meV off.", "Spins are opposed in all of the Gd–Gd pairs at 4.49 Å and in all at 5.88 Å. The spins form alternating (112) layers, 3.5 Å apart.", "This is the lowest state found from nine collinear starts. The list's distances and energies, per Gd, are from rougher runs with fewer k-points, on the structure relaxed from parallel spins. With the full k-points, and relaxed only where that promised a gain, this state lies 1.0 meV per Gd below parallel spins. Relaxing this order promised next to no gain, so its structure is the one to which the parallel start relaxed. The list leaves out further states, from −0.8 up.", "The ground state's band edges weren't searched for again with spin–orbit coupling, so its gap with that may be too wide."]}}